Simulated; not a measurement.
{"title": "Selective deposition: binding and first reactions of B₂H₆ [diborane] on methylated amorphous SiO₂ (a model of SiOCH), with 2.8 Si–CH₃ and 1.4 OH per nm²", "notation": "A star marks what is bound to the surface.", "series": [{"series": "Selective deposition: B₂H₆ [diborane] on each surface", "what_changes": "the surface"}, {"series": "Selective deposition: each precursor on methylated amorphous SiO₂ (a model of SiOCH), with 2.8 Si–CH₃ and 1.4 OH per nm²", "what_changes": "the precursor"}], "method": {"slab": "The slab was cut from a glass that the learned potential PET-MAD-S 1.6 quenched from the melt, and that r²SCAN+rVV10 relaxed to zero stress. Its lower part is held, and the cut bonds there are capped with H or OH. That potential chose which silanols to condense, and CH₃ then took the place of four of the six OH that were left. One OH lies in the open, and the other is sheltered, on a Si that also bears a CH₃. r²SCAN+rVV10 relaxed that, and found none of a learned potential's annealed forms lower. For this record DFT relaxed all but the 34 held atoms of the slab's 109 (Si₂₉C₄H₂₀O₅₆), in a periodic cell of 12.05 by 12.04 Å at 91° (1.45 nm²) that is 30 Å high.", "dft": "Plane-wave PAW DFT, with a cutoff of 540 eV (around which the plane waves fade out), the Γ point alone, Gaussian smearing of 0.01 eV and a dipole correction. Each gas is one molecule in a box, at the same cutoff. Structures were converged on r²SCAN+rVV10's own forces, to 0.03 eV/Å unless a doubt says otherwise, by our optimiser, in which a learned potential only chooses the next point. Each energy is then a single point with a search for lower electronic states, magnetic ones included. The values in HSE06-D3(BJ), optB88-vdW, rev-vdW-DF2 and ωB97M-V are such single points on r²SCAN+rVV10's structures, and not those methods' own minima or saddles.", "search_for_poses": "Poses of the whole molecule were proposed by the learned potential PET-MAD-S 1.6.0 and another learned potential, from 240 starts and by brief heating. DFT relaxed 6 of the lowest. The bound state is the lowest that stayed whole, of those and of the reactions' own starts, and a lower one may exist.", "search_for_reactions": "The sorts of reaction were chosen by rule, from the molecule's groups and the face's sites. Each was searched with the potential PET-MAD (PET-MAD-S 1.6, learned from r²SCAN without spin), with D3(BJ) added, from many docked starts at a few sites of each kind and from the lowest poses, by climbing from half-made bonds and by driving them. A second search with a learned potential proposed further paths. DFT followed the likeliest paths of the likeliest sorts, going by their tops and by how firmly their products are held. A product is its own path's, and a lower one may lie at another site. A saddle has a negative curvature in DFT, and was followed down on both sides. No barrier was searched for between the gas, the bound state and a path's own start. A lower path, or another reaction altogether, may exist.", "warnings": "The optimiser's points go through the program's interface for dynamics, which can warn of a trajectory's energy whenever the search jumps to an unrelated structure. A real change of electronic state at a given structure shows against its single point, and is then listed as a doubt.", "states": "All of these are r²SCAN+rVV10's, unless a key names another method. An atom's number is its place in the cell, and a bonded neighbour is any atom within about 1.3 times the sum of the covalent radii, which at a saddle can be a mere contact. Energies count from the surface before the step, with any arriving gas far away. An imaginary wavenumber is from DFT's curvature along a direction that the optimiser's model gave, so its size is a lower limit. A slab's gap and edges are those of the whole thin slab at its k-points, surface states and underside included, so they aren't the material's own. Where a molecule has no bound empty level, its LUMO is a state of its box. The dipole is the whole cell's, and is positive where its positive end is on top. Lists of vibrations hold the other atoms still, and so can give a smaller imaginary one. Positions are those of the molecule and the atoms that hold it, with the vacuum along +z."}, "known_errors": ["This method's transition states missed our check against measurements: r²SCAN+rVV10 put 18 of 19, mostly of small molecules on silicon and metals, lower against the gas than experiments do, and was off by 0.38 eV on average (76% of their mean size, or 3.7 decades in a rate at 250 °C), and rev-vdW-DF2 by 0.30 eV (59%). A second check judged r²SCAN+rVV10's mean errors by pass marks that we fixed beforehand. Its measurements are mostly of small molecules, and its desorptions mostly of weakly bound ones, near 200 K. The 55 free-energy barriers to desorption from metals were 22% off, mostly too high, which passes, but is no better than guessing one value for all (rev-vdW-DF2 was 30% off, mostly too low, and misses). Without Au and Ag r²SCAN+rVV10's error is 32%, which would miss. The 31 on bare oxides and graphite were 18% off, which passes (rev-vdW-DF2 was 29% off, and misses). The 20 prefactors of desorption were 1.5 decades off, mostly too high, which only just passes, but is no better than guessing one value for all. The 16 free-energy barriers to a first reaction on metals were 26% off, mostly too low, which misses (rev-vdW-DF2 was 26% off, mostly too low, and misses). The 14 free-energy barriers to a layer's decomposition on metals were 51% off, mostly too high, which misses, and is no better than guessing one value for all (rev-vdW-DF2 was 50% off, and misses). The worst was four times too high, in a perfect layer that left its fragments no free site, and 3 more layers gave no value. The 10 chances that a precursor reacts at a collision were 4.2 decades off, too high in 8, which misses, and is no better than guessing one value for all (rev-vdW-DF2 was 4.0 decades off, too high in 8, and misses). About half of those references are our estimates from the dose that saturates a face, whereas the calculation is for its best site. The 12 chances that H₂ or CH₄ reacts at a collision with a metal were 1.6 decades off, too high in 12, which passes (rev-vdW-DF2 was 1.0 decades off, too high in 10, and passes). The 43 full layers' densities were 27% off, which misses. On metals the outcome was right for 42 of 43 molecules that react on heating, and 18 of 27 that leave whole, which misses. Another 5 of its slowest cases hadn't ended. No rate was checked for a precursor of Mo, Ru or Hf, on a native oxide, or for any precursor on a layer.", "In r²SCAN+rVV10, 39 bound states moved by 0.02 eV on average (1% of the binding), and by 0.2 eV at most. The tops of 34 fastest reactions moved by 0.11 eV (11% of the barrier): four were lower by 0.1 to 0.5 eV, and three were higher, the worst by 0.8 and 1.2 eV. Once a slower reaction's top fell by 0.5 eV, which made it the fastest. Both searches share their potentials and their rules for sites, so they can miss the same path.", "Outside the rates, energies are electronic ones, extrapolated to no smearing, with no zero-point, thermal or entropy terms and no spin–orbit coupling. They hold for this slab and coverage, and the slab's size wasn't varied for this case.", "The face is one ideal slab, without steps, defects or impurities other than any that its description names, and it carries one such molecule in each cell.", "These are calculated steps on ideal slabs, and no forecast of whether or where a film grows, even where the methods agree. A rule that we built on such steps called 22 of 50 published cases of selective deposition rightly (44%), where always saying “no selectivity” gets 25.", "The SiOCH slab may not be in its lowest form. "], "doubts": ["This is one patch of 1.5 nm² of one glass, whose sites differ from each other and from other patches'. It has strained small rings, and hollows about 5 Å deep. Its methyls are all on top, where a real low-k film also has them inside, and often pores."], "binding": {"value": {"quantity": "adsorption energy, which is negative where it binds. With its sign turned it's the barrier to desorption, if none lies in the way of adsorption", "eV": {"r²SCAN+rVV10": -0.39, "HSE06-D3(BJ)": -0.47, "optB88-vdW": -0.55, "rev-vdW-DF2": -0.4, "ωB97M-V": -0.44}, "agreement": "The slab's 5 methods with dispersion agree on the sign, and span 0.16 eV, or 41% of r²SCAN+rVV10's value."}, "relaxed_poses_above_the_lowest_in_r²SCAN+rVV10_eV": "0.00, 0.00, 0.00, 0.00, 0.01, 0.01. These are the relaxations' own energies, before any search for a lower magnetic state.", "held_by": "1 dihydrogen bond between its H and the face's H", "shortest_distances_Å": {"its H to the face's H": 1.97}, "states": {"the surface alone": {"bonded_neighbours_Å": {"H107": "O106 0.96"}, "bader_charges_e": {"H107": 0.61}, "gap_eV": {"r²SCAN+rVV10": 6.29, "HSE06-D3(BJ)": 7.33}, "band_edges_from_the_vacuum_eV": {"r²SCAN+rVV10": {"highest_filled": -7.73, "lowest_empty": -1.43}, "HSE06-D3(BJ)": {"highest_filled": -8.57, "lowest_empty": -1.24}}, "dipole_e_Å": -0.13}, "the free molecule": {"bonded_neighbours_Å": {"B110": "H113 1.19, H111 1.19, H116 1.31, H112 1.31, B114 1.75", "B114": "H115 1.19, H117 1.19, H116 1.31, H112 1.31, B110 1.75", "H115": "B114 1.19"}, "bader_charges_e": {"B110": 1.89, "B114": 1.89, "H115": -0.61}, "homo_lumo_gap_eV": {"r²SCAN+rVV10": 6.54, "HSE06-D3(BJ)": 7.48}}, "the bound molecule": {"bonded_neighbours_Å": {"H107": "O106 0.96", "B110": "H113 1.19, H111 1.19, H116 1.32, H112 1.32, B114 1.74", "B114": "H117 1.19, H115 1.19, H116 1.31, H112 1.31, B110 1.74", "H115": "B114 1.19"}, "bader_charges_e": {"H107": 0.61, "B110": 1.89, "B114": 1.89, "H115": -0.62, "sum over the atoms from the gas": 0.02}, "gap_eV": {"r²SCAN+rVV10": 6.0, "HSE06-D3(BJ)": 7.22}, "dipole_e_Å": -0.2}}, "vibrations": {"method": "r²SCAN+rVV10, harmonic, with imaginary wavenumbers written as negative", "moving_atoms": "H6B2", "zero_point_energy_less_the_reactants_eV": 0.03, "wavenumbers_per_cm": [2711, 2670, 2609, 2575, 2171, 2039, 1856, 1677, 1207, 1178, 994, 968, 945, 915, 895, 849, 828, 369, 177, 124, 100, 84, 50, 47]}, "positions_Å": "O106 -0.95 0.91 15.91; H107 0.01 0.84 15.92; B110 3.63 2.91 15.02; H111 4.11 3.79 15.66; H112 3.61 1.80 15.74; H113 4.02 2.64 13.93; B114 2.32 2.03 15.76; H115 1.80 1.13 15.16; H116 2.32 3.07 14.97; H117 1.96 2.33 16.85"}, "reactions": [{"sort": "exchange of its H with the face's O–H", "equation": "O–H* + B₂H₆ → O–BH₂* + BH₃* + H₂, with further changes of bonds", "reacting_bonds": {"where_the_path's_search_began": "at an OH bonded to one Si, with that group's own hydrogen", "bonds_to_form": ["H107–H116", "B110–O106"], "bonds_to_break": ["O106–H107", "B110–H116"], "bonds_free_to_break_or_stay": ["B114–H116"]}, "outcome": "Two saddles were found on the path. The product has a lower form, which a learned potential found and DFT relaxed, and the way to it wasn't calculated.", "doubts": ["Some of these results are doubtful; see the notes after them."], "clusters": "A value “on a cluster” is the slab's in ωB97M-V, plus the named method's less ωB97M-V's on H16B2O2Si3, which is cut from each structure around the reacting atoms, with H on its 9 cut bonds. A gas is its own cluster. Those runs are the DFT code's, all-electron and scalar-relativistic, with the functionals in x2c-TZVPPall with added diffuse functions, and with no counterpoise correction. CCSD(T) is on restricted Hartree–Fock orbitals, with a frozen core and frozen natural orbitals, in x2c-TZVPPall, and MP2 adds the step to x2c-QZVPPall with diffuse functions, without extrapolating. Whatever the cluster leaves out, such as most of a molecule's binding by dispersion, stays the hybrid's. As a test of the cut, the change from r²SCAN+rVV10 to ωB97M-V in the barrier differs by 0.01 eV between cluster and slab, or 1% of that value.", "values": [{"quantity": "barrier, from the bound molecule to the highest saddle", "eV": {"r²SCAN+rVV10": 1.1, "HSE06-D3(BJ)": 1.18, "optB88-vdW": 1.18, "rev-vdW-DF2": 1.13, "ωB97M-V": 1.16}, "agreement": "The slab's 5 methods with dispersion span 0.08 eV, or 7% of r²SCAN+rVV10's value."}, {"quantity": "energy of the highest saddle, from the reactants apart", "eV": {"r²SCAN+rVV10": 0.7, "CCSD(T) on a cluster": 0.81, "HSE06-D3(BJ)": 0.71, "optB88-vdW": 0.62, "rev-vdW-DF2": 0.73, "ωB97M-V": 0.71}, "agreement": "The slab's 5 methods with dispersion agree on the sign, and span 0.11 eV, or 16% of r²SCAN+rVV10's value."}, {"quantity": "reaction energy with all the products on the surface, from the reactants apart", "eV": {"r²SCAN+rVV10": 0.03, "CCSD(T) on a cluster": 0.05, "HSE06-D3(BJ)": 0.08, "optB88-vdW": -0.17, "rev-vdW-DF2": 0.01, "ωB97M-V": 0.0}, "agreement": "The slab's 5 methods with dispersion disagree on the sign, and span 0.25 eV."}, {"quantity": "reaction energy with the by-product in the gas, from the reactants apart", "eV": {"r²SCAN+rVV10": 0.36, "CCSD(T) on a cluster": 0.21, "HSE06-D3(BJ)": 0.46, "optB88-vdW": 0.08, "rev-vdW-DF2": 0.29, "ωB97M-V": 0.19}, "agreement": "The slab's 5 methods with dispersion agree on the sign, and span 0.38 eV, or 106% of r²SCAN+rVV10's value."}, {"quantity": "the same, with the product in its settled form", "eV": {"r²SCAN+rVV10": 0.17, "HSE06-D3(BJ)": 0.25, "optB88-vdW": -0.13, "rev-vdW-DF2": 0.08, "ωB97M-V": -0.01}, "agreement": "The slab's 5 methods with dispersion disagree on the sign, and span 0.38 eV, or 224% of r²SCAN+rVV10's value."}, {"quantity": "desorption energy of the by-product, which includes the surface's relaxation afterwards, with no barrier searched for", "eV": {"r²SCAN+rVV10": 0.32, "CCSD(T) on a cluster": 0.16, "HSE06-D3(BJ)": 0.38, "optB88-vdW": 0.24, "rev-vdW-DF2": 0.28, "ωB97M-V": 0.19}, "agreement": "The slab's 5 methods with dispersion agree on the sign, and span 0.19 eV, or 59% of r²SCAN+rVV10's value."}], "notes": ["Where two minima follow each other on the path, the saddle between them wasn't located. They can differ in conformation or in bonding."], "states": [{"state": "the path's start", "is": "a minimum", "energy_eV": -0.34, "lengths_Å": {"H107–H116": 3.86, "B110–O106": 3.65, "O106–H107": 0.96, "B110–H116": 1.31, "B114–H116": 1.31}, "bonded_neighbours_Å": {"O106": "H107 0.96, Si71 1.62", "H107": "O106 0.96", "B110": "H111 1.19, H113 1.19, H116 1.31, H112 1.31, B114 1.75", "B114": "H117 1.19, H115 1.19, H116 1.31, H112 1.32, B110 1.75", "H116": "B110 1.31, B114 1.31"}, "bader_charges_e": {"O106": -1.43, "H107": 0.61, "B110": 1.89, "B114": 1.89, "H116": -0.67, "sum over the atoms from the gas": 0.0}, "gap_eV": {"r²SCAN+rVV10": 6.23, "HSE06-D3(BJ)": 7.35}, "dipole_e_Å": -0.1}, {"state": "saddle 1", "is": "a saddle", "energy_eV": 0.7, "lengths_Å": {"H107–H116": 2.0, "B110–O106": 1.77, "O106–H107": 0.97, "B110–H116": 1.76, "B114–H116": 1.21}, "angles_deg": {"O106–H107–H116": 88, "B110–H116–H107": 76, "B114–H116–H107": 141, "H107–O106–B110": 113, "H116–B110–O106": 77}, "imaginary_wavenumber_per_cm": 484, "bonded_neighbours_Å": {"O106": "H107 0.97, Si71 1.67, B110 1.77", "H107": "O106 0.97", "B110": "H113 1.19, H111 1.20, H112 1.40, O106 1.77, B114 1.91", "B114": "H117 1.20, H115 1.20, H116 1.21, H112 1.25, B110 1.91", "H116": "B114 1.21"}, "bader_charges_e": {"O106": -1.43, "H107": 0.62, "B110": 1.92, "B114": 1.8, "H116": -0.58}, "gap_eV": {"r²SCAN+rVV10": 5.68, "HSE06-D3(BJ)": 6.5}, "dipole_e_Å": -0.23}, {"state": "intermediate 1", "is": "a minimum", "energy_eV": 0.26, "lengths_Å": {"H107–H116": 1.73, "B110–O106": 1.57, "O106–H107": 0.98, "B110–H116": 2.41, "B114–H116": 1.21}, "other_bonds_since_the_reactants": "B110–B114 parted"}, {"state": "intermediate 2", "is": "a minimum", "energy_eV": 0.24, "lengths_Å": {"H107–H116": 1.53, "B110–O106": 1.57, "O106–H107": 1.0, "B110–H116": 2.67, "B114–H116": 1.23}, "other_bonds_since_the_reactants": "B110–B114 parted"}, {"state": "saddle 2", "is": "a saddle", "energy_eV": 0.47, "lengths_Å": {"H107–H116": 0.94, "B110–O106": 1.49, "O106–H107": 1.34, "B110–H116": 2.66, "B114–H116": 1.3}, "angles_deg": {"O106–H107–H116": 164, "B110–H116–H107": 40, "B114–H116–H107": 89, "H107–O106–B110": 92, "H116–B110–O106": 58}, "imaginary_wavenumber_per_cm": 745, "bonded_neighbours_Å": {"O106": "B110 1.49, Si71 1.64", "H107": "H116 0.94", "B110": "H111 1.19, H113 1.20, H112 1.39, O106 1.49", "B114": "H117 1.19, H115 1.19, H112 1.28, H116 1.30", "H116": "H107 0.94, B114 1.30"}, "bader_charges_e": {"O106": -1.58, "H107": 0.45, "B110": 2.02, "B114": 1.85, "H116": -0.47}, "gap_eV": {"r²SCAN+rVV10": 6.01, "HSE06-D3(BJ)": 6.93}, "dipole_e_Å": -0.15, "other_bonds_since_the_reactants": "B110–B114 parted"}, {"state": "the path's end", "is": "a minimum", "energy_eV": 0.03, "lengths_Å": {"H107–H116": 0.84, "B110–O106": 1.36, "O106–H107": 2.85, "B110–H116": 3.02, "B114–H116": 1.37}, "bonded_neighbours_Å": {"O106": "B110 1.36, Si71 1.63", "H107": "H116 0.84, B114 1.36", "B110": "H113 1.20, H111 1.20, O106 1.36", "B114": "H115 1.19, H112 1.20, H117 1.20, H107 1.36, H116 1.37", "H116": "H107 0.84, B114 1.37"}, "bader_charges_e": {"O106": -1.64, "H107": 0.02, "B110": 2.11, "B114": 1.83, "H116": -0.07}, "gap_eV": {"r²SCAN+rVV10": 6.08, "HSE06-D3(BJ)": 7.05}, "dipole_e_Å": -0.04, "other_bonds_since_the_reactants": "H107–B114 formed, and B110–H112 and B110–B114 parted"}, {"state": "the surface after the step", "is": "a minimum", "lengths_Å": {"B110–O106": 1.36}, "bonded_neighbours_Å": {"O106": "B110 1.36, Si71 1.62", "B110": "H113 1.19, H111 1.20, O106 1.36", "B114": "H115 1.19, H112 1.20, H117 1.20, O61 1.82"}, "bader_charges_e": {"O106": -1.64, "B110": 2.11, "B114": 1.92}, "gap_eV": {"r²SCAN+rVV10": 5.72, "HSE06-D3(BJ)": 6.68}, "band_edges_from_the_vacuum_eV": {"r²SCAN+rVV10": {"highest_filled": -7.36, "lowest_empty": -1.64}, "HSE06-D3(BJ)": {"highest_filled": -8.1, "lowest_empty": -1.42}}, "dipole_e_Å": -0.35, "other_bonds_since_the_reactants": "O61–B114 formed, and B110–H112 and B110–B114 parted"}, {"state": "the leaving gas", "is": "a molecule of H₂", "lengths_Å": {"H107–H116": 0.74}, "bonded_neighbours_Å": {"H107": "H116 0.74", "H116": "H107 0.74"}, "bader_charges_e": {"H107": 0.0, "H116": 0.0}, "homo_lumo_gap_eV": {"r²SCAN+rVV10": 10.91, "HSE06-D3(BJ)": 11.48}}, {"state": "the settled product", "bonded_neighbours_Å": {"O106": "B110 1.35, Si71 1.63", "B110": "H113 1.19, H111 1.20, O106 1.35", "B114": "H115 1.20, H117 1.20, H112 1.21, O77 1.72"}, "bader_charges_e": {"O106": -1.64, "B110": 2.11, "B114": 1.94}, "gap_eV": {"r²SCAN+rVV10": 5.55, "HSE06-D3(BJ)": 6.46}, "dipole_e_Å": -0.24}], "vibrations_at_its_top": {"method": "r²SCAN+rVV10, harmonic, with imaginary wavenumbers written as negative", "moving_atoms": "H7B2O", "zero_point_energy_less_the_reactants_eV": 0.01, "wavenumbers_per_cm": [3765, 2649, 2601, 2553, 2537, 2491, 2299, 1550, 1189, 1177, 1158, 1142, 1098, 1071, 1013, 884, 855, 684, 659, 485, 422, 370, 305, 213, 205, 136, 115, 82, 53, -487]}, "positions_Å": {"saddle 1": "Si71 10.26 0.69 14.44; O106 11.14 0.82 15.86; H107 10.84 1.50 16.48; B110 12.85 0.39 16.09; H111 12.87 -0.31 15.11; H112 14.15 0.85 15.86; H113 12.85 -0.15 17.14; B114 13.82 2.04 16.10; H115 14.63 2.34 16.93; H116 12.76 2.04 16.70; H117 13.79 2.61 15.05", "the surface after the step": "O61 14.95 -0.34 13.34; Si71 10.29 0.71 14.48; O106 11.15 0.89 15.84; B110 12.09 0.12 16.45; H111 12.28 -1.00 16.08; H112 14.75 -0.03 15.69; H113 12.66 0.58 17.40; B114 14.64 0.74 14.78; H115 15.48 1.57 14.65; H117 13.51 1.08 14.54"}, "notes_on_the_results": {"doubts": ["By intermediate 1, B110–B114 parted too. The energies include that.", "By the path's end, H107–B114 formed, and B110–H112 parted too. The energies include that.", "By the surface after the step, O61–B114 formed too. The energies include that."]}}], "rates": {"about": "Rates are by transition-state theory, from each named method's energies on r²SCAN+rVV10's structures, with a value for each temperature. The spread is the range of the methods' logarithms. rev-vdW-DF2 and optB88-vdW are close kin, so their agreement shows little. Gases are ideal, with their translation, rigid rotation, symmetry number and spin. Calculated vibrations are r²SCAN+rVV10's harmonic ones, of the whole molecule and of the surface's light atoms that it engages. A small imaginary one counts as real, and any under 50 cm⁻¹ is raised to that. Every site is taken to cover 0.2 nm², to match the calculated one, to ignore its neighbours and to trap each molecule that strikes it while it's empty. Desorption follows from that by detailed balance. “At once” marks a constant over kT/h, about 10¹³ s⁻¹, where this theory fails and no spread is given. A reaction's rate is how fast an unreacted site is converted for good, if that were its only reaction. A product can fall back until its by-product leaves, or until a further step uses it up, which is assumed to take a second. Only the time that a site spends unreacted is counted, so a rate can exceed that step's. The rate includes the wait for a molecule, so it can't exceed the collisions, and methods that all reach that limit may still differ on the barrier. Tunnelling, other conformers and a weakly bound molecule's free gliding are left out, so the spread isn't the whole error. These are single steps on an ideal face, and not rates of growth.", "celsius": [150, 250, 350, 450], "gas_pressure_Pa": 10, "log10_collisions_with_a_site_per_second": [4.7, 4.6, 4.6, 4.6], "the_whole_molecule": {"vibrations": "calculated", "entropy_of_adsorption_J_per_mol_K_at_250_C_and_1_bar": -121, "desorption": {"log10_prefactor_per_second_at_250_C": 14.8, "arrhenius_activation_energy_eV_at_250_C": {"r²SCAN+rVV10": 0.28, "rev-vdW-DF2": 0.29, "optB88-vdW": 0.44, "HSE06-D3(BJ)": 0.35, "ωB97M-V": 0.33}, "log10_rate_constant_per_second": {"r²SCAN+rVV10": [11.4, 12.0, 12.5, 12.7], "rev-vdW-DF2": [11.3, 12.0, 12.4, 12.7], "optB88-vdW": [9.5, 10.5, 11.2, 11.6], "HSE06-D3(BJ)": [10.5, 11.3, 11.9, 12.2], "ωB97M-V": [10.8, 11.6, 12.1, 12.4], "spread": [1.9, 1.5, 1.3, 1.1]}}, "log10_share_of_sites_taken_if_it_did_not_react": {"r²SCAN+rVV10": [-6.7, -7.4, -7.8, -8.2], "rev-vdW-DF2": [-6.6, -7.3, -7.8, -8.1], "optB88-vdW": [-4.8, -5.9, -6.6, -7.1], "HSE06-D3(BJ)": [-5.8, -6.7, -7.3, -7.7], "ωB97M-V": [-6.1, -6.9, -7.5, -7.8], "spread": [1.9, 1.5, 1.2, 1.1]}}, "reactions": [{"equation": "O–H* + B₂H₆ → O–BH₂* + BH₃* + H₂, with further changes of bonds", "vibrations": "calculated", "over_its_transition_state_from_the_bound_molecule": {"log10_prefactor_per_second_at_250_C": 11.7, "arrhenius_activation_energy_eV_at_250_C": {"r²SCAN+rVV10": 1.07, "rev-vdW-DF2": 1.1, "optB88-vdW": 1.15, "HSE06-D3(BJ)": 1.15, "ωB97M-V": 1.13}, "log10_rate_constant_per_second": {"r²SCAN+rVV10": [-1.1, 1.4, 3.0, 4.2], "rev-vdW-DF2": [-1.4, 1.1, 2.8, 4.0], "optB88-vdW": [-2.0, 0.6, 2.4, 3.7], "HSE06-D3(BJ)": [-2.0, 0.6, 2.4, 3.7], "ωB97M-V": [-1.7, 0.8, 2.6, 3.9], "spread": [0.9, 0.8, 0.6, 0.5]}}, "log10_reverse_rate_constant_per_second": {"r²SCAN+rVV10": [2.0, 3.7, 4.9, 5.7], "rev-vdW-DF2": [1.5, 3.3, 4.5, 5.4], "optB88-vdW": [0.6, 2.6, 3.9, 4.9], "HSE06-D3(BJ)": [2.4, 4.0, 5.1, 5.9], "ωB97M-V": [1.5, 3.3, 4.5, 5.4], "spread": [1.8, 1.4, 1.2, 1.0]}, "desorption_of_its_by_product": {"log10_prefactor_per_second_at_250_C": 12.8, "arrhenius_activation_energy_eV_at_250_C": {"r²SCAN+rVV10": 0.19, "rev-vdW-DF2": 0.16, "optB88-vdW": 0.12, "HSE06-D3(BJ)": 0.26, "ωB97M-V": 0.07}, "log10_rate_constant_per_second": {"r²SCAN+rVV10": [10.5, 10.9, 11.2, 11.4], "rev-vdW-DF2": [10.9, 11.3, 11.5, 11.7], "optB88-vdW": [11.4, 11.7, 11.8, 12.0], "HSE06-D3(BJ)": [9.7, 10.3, 10.7, 11.0], "ωB97M-V": [12.0, 12.1, 12.2, 12.3], "spread": [2.3, 1.8, 1.5, 1.3]}}, "log10_chance_that_a_colliding_molecule_reacts_before_it_leaves": {"r²SCAN+rVV10": [-12.4, -10.7, -9.4, -8.5], "rev-vdW-DF2": [-12.7, -10.9, -9.6, -8.6], "optB88-vdW": [-11.5, -9.9, -8.8, -7.9], "HSE06-D3(BJ)": [-12.5, -10.7, -9.5, -8.5], "ωB97M-V": [-12.5, -10.7, -9.5, -8.6], "spread": [1.2, 1.0, 0.8, 0.7]}, "log10_rate_per_site_per_second": {"r²SCAN+rVV10": [-7.7, -6.0, -4.8, -3.9], "rev-vdW-DF2": [-8.0, -6.2, -5.0, -4.1], "optB88-vdW": [-6.8, -5.2, -4.2, -3.4], "HSE06-D3(BJ)": [-7.8, -6.1, -4.9, -4.0], "ωB97M-V": [-7.8, -6.1, -4.9, -4.0], "spread": [1.2, 1.0, 0.8, 0.7]}}]}, "run_times": ["placing of the adsorbate's starts, by geometry alone: 3 s on 4 vCPUs (AMD EPYC).", "relaxations with a learned potential, and not DFT, 2 runs (117 atoms): 3 to 36 s each on one shared H100.", "anneals by molecular dynamics, and relaxations with a learned potential, and not DFT, 2 runs (115 to 117 atoms): 21 to 44 s each on one shared H100.", "search for poses with the learned potential PET-MAD-S 1.6.0 and D3 (117 atoms): 1,649 s on 16 vCPUs (AMD EPYC).", "r²SCAN+rVV10 relaxation, with the learned potential PET-MAD choosing the steps, 11 runs (109 to 117 atoms): 37 to 549 s each on 16 vCPUs (AMD EPYC, Intel Xeon).", "r²SCAN+rVV10 single point, with a search for lower electronic states, 12 runs (109 to 117 atoms): 43 to 198 s each on 16 vCPUs (AMD EPYC, Intel Xeon).", "r²SCAN+rVV10 relaxation of a molecule in the DFT code, with the learned potential PET-MAD choosing the steps, 2 runs (2 to 8 atoms): 41 to 57 s each on 8 vCPUs (Intel Xeon).", "r²SCAN+rVV10 single point of a molecule in the DFT code, with a search for lower electronic states, 2 runs (2 to 8 atoms): 33 to 86 s each on 8 vCPUs (AMD EPYC, Intel Xeon).", "search for the step's paths with the learned potential PET-MAD and D3(BJ) (117 atoms): 8,169 s on 16 vCPUs (AMD EPYC).", "first guesses at the step's saddles with the learned potential PET-MAD and D3(BJ) (117 atoms): 573 s on 16 vCPUs (AMD EPYC).", "searches for saddles and their ends with a learned potential, and not DFT, 3 runs (117 atoms): 10 to 327 s each on one shared H100.", "turning groups about their bonds, with no energies: 4 s on 4 vCPUs (AMD EPYC).", "checks of the proposed structures with the learned potential PET-MAD and D3(BJ) (117 atoms): 294 s on 8 vCPUs (AMD EPYC).", "r²SCAN+rVV10 search for saddles and their ends in the DFT code, with the learned potential PET-MAD choosing the steps (117 atoms): 827 s on 32 vCPUs (AMD EPYC).", "rev-vdW-DF2 single point, with a search for lower electronic states, 3 runs (109 to 117 atoms): 36 to 114 s each on 16 vCPUs (AMD EPYC, Intel Xeon).", "optB88-vdW single point, with a search for lower electronic states, 3 runs (109 to 117 atoms): 33 to 121 s each on 16 vCPUs (AMD EPYC, Intel Xeon).", "HSE06-D3(BJ) single point, with a search for lower electronic states, 2 runs (115 to 117 atoms): 227 to 343 s each on 16 vCPUs (AMD EPYC, Intel Xeon).", "ωB97M-V single point, with a search for lower electronic states, 2 runs (115 to 117 atoms): 508 to 606 s each on 16 vCPUs (AMD EPYC).", "rev-vdW-DF2 single point of a molecule in the DFT code, with a search for lower electronic states, 2 runs (2 to 8 atoms): 11 to 43 s each on 8 vCPUs (AMD EPYC, Intel Xeon).", "optB88-vdW single point of a molecule in the DFT code, with a search for lower electronic states, 2 runs (2 to 8 atoms): 44 to 46 s each on 8 vCPUs (Intel Xeon).", "HSE06-D3(BJ) single point of a molecule in the DFT code, with a search for lower electronic states, 2 runs (2 to 8 atoms): 10 to 41 s each on 8 vCPUs (AMD EPYC, Intel Xeon).", "ωB97M-V single point of a molecule in the DFT code, with a search for lower electronic states, 2 runs (2 to 8 atoms): 121 to 123 s each on 8 vCPUs (Intel Xeon).", "HSE06-D3(BJ) single point, with a search for lower electronic states (109 atoms): 15 s on one H200.", "ωB97M-V single point, with a search for lower electronic states (109 atoms): 31 s on one H200.", "rev-vdW-DF2 single points on 5 structures in the DFT code, with a search for lower electronic states (117 atoms): 296 s on 16 vCPUs (Intel Xeon).", "optB88-vdW single points on 5 structures in the DFT code, with a search for lower electronic states (117 atoms): 586 s on 16 vCPUs (Intel Xeon).", "HSE06-D3(BJ) single points on 5 structures in the DFT code, with a search for lower electronic states (117 atoms): 3,225 s on 16 vCPUs (Intel Xeon).", "ωB97M-V single points on 5 structures in the DFT code, with a search for lower electronic states (117 atoms): 4,120 s on 16 vCPUs (Intel Xeon).", "r²SCAN+rVV10 force constants by finite differences in the DFT code, 6 runs (109 to 117 atoms): 136 to 1,169 s each on 16 vCPUs (AMD EPYC, Intel Xeon).", "r²SCAN+rVV10 force constants by finite differences in the DFT code, 2 runs (2 to 8 atoms): 72 to 298 s each on 8 vCPUs (Intel Xeon).", "single points of a molecule or a capped cluster in HSE06-D3(BJ), ωB97M-V, r²SCAN+rVV10, in a triple-zeta basis, in the DFT code, 8 runs (2 to 23 atoms): 5 to 41 s each on 8 vCPUs (AMD EPYC, Intel Xeon).", "CCSD(T) of a molecule or a capped cluster in a triple-zeta basis, with MP2 in a quadruple-zeta one, in the DFT code, 3 runs (2 to 15 atoms): 7 to 27 s each on 8 vCPUs (AMD EPYC, Intel Xeon).", "CCSD(T) of a molecule or a capped cluster in a triple-zeta basis, with MP2 in a quadruple-zeta one, in the DFT code, 5 runs (21 to 23 atoms): 85 to 173 s each on 16 vCPUs (AMD EPYC, Intel Xeon)."]}